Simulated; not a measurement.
{"formula": "LaYS3", "space_group": "Pnma", "property": "effective masses", "method": {"name": "r²SCAN+rVV10 without spin–orbit coupling or phonons, as the bare bands' conductivity masses, averaged over each edge's carriers at 300 K", "program": "The DFT code and BoltzTraP2 26.3.1", "known_error": "In our tests against HSE06 with spin–orbit coupling, r²SCAN's mean masses were 8% off for the electrons of 12 semiconductors and 13% off for the holes of nine, which were mostly too light."}, "notes": ["A carrier's mass is the harmonic mean over directions.", "The distance to the next band is the least at one k-point, among the states within 0.1 eV of the edge.", "Coordinates of k are in the reciprocal axes of the conventional cell.", "The remaining notes are on the crystal's structure and ground state.", "The gap in r²SCAN+rVV10 is typically 20 to 30% too narrow, by our tests."], "caution": "Some of these results are doubtful; see the notes after them.", "structure": {"cell": {"a": 7.423, "b": 9.981, "c": 6.764}, "sites": [["La", "4c", 0.0918, 0.25, 0.4653], ["Y", "4a", 0, 0, 0], ["S", "4c", 0.4458, 0.25, 0.6426], ["S", "8d", 0.1869, 0.5704, 0.6777]], "relaxed_in": "r²SCAN+rVV10", "starting_structure": "a guess, made by putting other elements into another crystal's structure, and relaxing or resizing it with learned potentials"}, "values": {"electron_mass_mₑ": 2.1, "electron_masses_by_direction_mₑ": {"along a": 1.4, "along b": 2.5, "along c": 3.0}, "electron_density_of_states_mass_mₑ": 3.0, "effective_density_of_conduction_states_at_300_K_per_cm3": 1.3e+20, "conduction_bottom_at": "Γ", "distance_to_the_next_conduction_band_eV": 0.0, "hole_mass_mₑ": 0.68, "hole_masses_by_direction_mₑ": {"along b": 0.31, "along c": 1.6, "along a": 1.8}, "hole_density_of_states_mass_mₑ": 0.88, "effective_density_of_valence_states_at_300_K_per_cm3": 2.1e+19, "valence_top_at": "Γ", "distance_to_the_next_valence_band_eV": 0.15}, "ground_state": {"method": "r²SCAN+rVV10", "program": "dft", "energy_above_hull_meV_per_atom": 26, "magnetic_order": "none"}, "notes_on_the_results": {"notes": ["HSE06 puts the conduction bottom at zone-boundary point k = (0.5, 0, 0.5), so the electrons' masses may differ from these.", "The remaining notes are on the crystal's structure and ground state.", "The crystal lies 26 meV per atom above another structure of this formula, one from the Materials Project in space group P2_1/m."]}, "run_times": {"this_property": ["r²SCAN+rVV10 single point with band energies, 6 runs (20 atoms, 24 k-points): from 10 s (bands at 26 k-points) to 46 s (bands at 320 k-points) on 16 vCPUs (AMD EPYC), summing to 2.6 min.", "BoltzTraP2, band interpolation and Boltzmann transport (20 atoms, 8 bands, 557 irreducible k-points): 10 s on 4 vCPUs (AMD EPYC).", "Together these used 42 vCPU-minutes."]}}